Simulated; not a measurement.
{"material": "amorphous Cu₅₉Zr₄₁", "nominal_atomic_percent": {"Cu": 59.0, "Zr": 41.0}, "how_its_cells_were_made": "The learned potential PET-MAD-S 1.6 cooled 6 melts of about 100 atoms (starting temperature 1800 to 1900 K) at 14 to 15 K/ps, with its pressure corrected to DFT's, to 45% of their starting temperature, and then to 300 K in a few ps. VASP, in r²SCAN at one k-point, without spin, then relaxed each glass's atoms and volume at 0 K. So fast a quench leaves more disorder than a real glass has, and the composition may really crystallise or unmix.", "cells": 6, "density": {"method": "The volume that VASP's r²SCAN gave after the learned potential's quench.", "known_error": "Against 31 measured amorphous metals it was 3% high on average, and its root-mean-square error in a change was 9%.", "g_per_cm3": 7.61}, "resistivity": {"method": "Calculated by the Kubo–Greenwood formula, in r²SCAN without spin, by our plane-wave PAW DFT code, at 500 eV on a shifted 3×3×3 mesh. The formula's delta function is broadened to a half-width of 0.1 eV at 1/e of its height. The cells' conductivities are averaged over the axes and then over the cells. The structure is VASP's relaxed one, with no thermal motion, so the temperature enters only by the Fermi function. Spin–orbit coupling, localisation beyond the cell, and a real sample's impurities, voids and surfaces are left out.", "known_error": "It narrowly missed our bar on 93 measured amorphous metals with under 40% of Mn, Fe and Co. It was about 10% low on average, and the root-mean-square error of the logarithm was 26% (32% among films), against 53% for one constant. By a split made afterwards, the 71 that are based on transition metals give 21% against 28%, with 83% of clearly different pairs in the right order, where our bar is 85%. All ten that measure over 300 µΩ cm came out at 0.4 to 0.7 of that. Only one of the 93 held nitrogen, and none was a boride or phosphide of an early transition metal.", "numerical_tests": "In tests on other cells, a 4×4×4 mesh moved seven resistivities by −2 to +7%. In PBEsol, 200 atoms moved three glasses' by about 1%, and raised a better conductor's by 19%. Our own sum on VASP's matrix elements agreed within 3% in three cells, in r²SCAN and PBEsol.", "cautions": ["Some of these results are doubtful; see the notes after them."], "at_300_k_microohm_cm": 173.0, "its_standard_error_over_the_cells": 3.0, "by_cell_microohm_cm": {"1": 169.0, "2": 172.0, "3": 186.0, "4": 171.0, "5": 168.0, "6": 174.0}, "at_other_broadenings_microohm_cm": {"0.05 eV": 179.0, "0.2 eV": 167.0, "0.4 eV": 160.0}, "notes_on_the_results": {"cautions": ["In cells 1, 3 and 6, the program found no broadening at which the conductivity is level at 300 K.", "Among the checked alloys that were calculated at 100 to 200 µΩ cm, one constant did as well as this method (22%), so a small difference from another such alloy may not be real."]}}, "thermal_conductivity": {"method": "The electrons' part is from the same Kubo–Greenwood sums, in r²SCAN without spin, by our plane-wave PAW DFT code. The vibrations' part is by the harmonic theory of Allen and Feldman, in r²SCAN without spin, by our plane-wave PAW DFT code. That relaxed the atoms of cells 1 and 2 again, and found the force constants by perturbation theory, at 500 eV and Γ with the levels smeared by 0.2 eV. They were interpolated to 4×4×4 wavevectors, and the theory's delta function was given a standard deviation of 0.47 to 0.5 meV. The structure is frozen at every temperature. Anharmonicity and the long free paths of sound waves are left out.", "known_error": "It failed our check on 17 totals from laboratories, with a root-mean-square error of the logarithm of 44%, against 42% for a guess from one resistivity for all. Without one paper's three Fe–Sn films, whose values are indirect, those are 27 and 39%. By a split made afterwards, the seven non-magnetic ones, all bulk glasses of Zr or Pd, give 9 and 15%, but are too few to judge by. The electrons' part has the resistivity's error. In five non-magnetic glasses the vibrations' part was 0.4 to 0.8 of what the measured total leaves after the Wiedemann–Franz law. Only room temperature was compared.", "total_at_300_k_w_per_m_k": 4.95, "electrons_part_at_300_k_w_per_m_k": 4.29, "their_lorenz_number_v2_per_k2": 2.48e-08, "vibrations_part_at_300_k_w_per_m_k": 0.66, "total_by_temperature_w_per_m_k": {"100 K": 1.93, "150 K": 2.72, "200 K": 3.46, "250 K": 4.21, "300 K": 4.95, "400 K": 6.46, "500 K": 7.98, "600 K": 9.51}}, "thermopower": {"method": "The same Kubo–Greenwood sums, in r²SCAN without spin, by our plane-wave PAW DFT code.", "known_error": "It isn't converged in the mesh or the broadening, and halving or doubling that flipped its sign in about a third of 270 alloys. In three papers' nine glasses, eight of them based on Ca or Ga, its sign was right, and its root-mean-square error was 4 µV/K, against 6 for guessing zero. It didn't follow their changes with composition.", "at_300_k_microvolt_per_k": 1.9, "its_standard_error_over_the_cells": 2.0, "at_other_broadenings_microvolt_per_k": {"0.05 eV": 3.0, "0.2 eV": 2.1}}, "density_of_states": {"method": "Our sums over the same levels, in r²SCAN without spin, by our plane-wave PAW DFT code, each broadened by exp(−x²/s²) with s = 0.15 eV, and counting both spins.", "known_error": "It wasn't checked against measurements. A measured Sommerfeld coefficient is larger than the bare one, by the electrons' coupling to vibrations and spins.", "at_the_fermi_level_per_ev_and_atom": 0.73, "bare_sommerfeld_coefficient_mj_per_k2_and_mole_of_atoms": 1.7, "by_depth_below_the_fermi_level_per_ev_and_atom": {"0.5 eV": 0.8, "1 eV": 0.69, "1.5 eV": 0.58, "2 eV": 0.58, "2.5 eV": 1.68, "3 eV": 2.85, "3.5 eV": 2.86, "4 eV": 2.78, "4.5 eV": 1.69, "5 eV": 0.56, "5.5 eV": 0.27, "6 eV": 0.18, "6.5 eV": 0.14, "7 eV": 0.11, "7.5 eV": 0.07, "8 eV": 0.05}}, "thermodynamics": {"method": "Our harmonic sums over the modes of cells 1 and 2, in r²SCAN without spin, by our plane-wave PAW DFT code, at constant volume and with no part for electrons or spins.", "known_error": "They weren't checked against measurements. They leave out anharmonicity, expansion, the glass transition and the configurational entropy.", "heat_capacity_j_per_g_k": {"100 K": 0.23, "150 K": 0.279, "200 K": 0.3, "250 K": 0.311, "300 K": 0.318, "400 K": 0.324, "500 K": 0.327, "600 K": 0.329}, "vibrational_entropy_at_300_k_j_per_k_and_mole_of_atoms": 36.7, "zero_point_energy_mev_per_atom": 27.4}, "run_times": ["r²SCAN ground state and Kubo–Greenwood sums in our DFT code, 6 runs (98 to 102 atoms): 302 to 372 s each on 16 vCPUs (AMD EPYC).", "r²SCAN relaxation, perturbation theory and Allen–Feldman sums in our DFT code, 2 runs (98 to 102 atoms): 951 to 1,186 s each on 16 vCPUs (AMD EPYC)."]}